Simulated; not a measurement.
{"formula": "C11H14N4O9", "space_group": "P2_1", "property": "electric field gradients and quadrupole couplings", "method": {"name": "r²SCAN+rVV10", "program": "dft", "known_error": "In our tests on 74 crystals, 83 quadrupole couplings of various elements lay typically 10% from the measured ones, and within 25% four times in five, though small ones can be far off."}, "notes": ["The gradients are for atoms at rest. Vzz is the tensor's principal value of largest size. A coupling is the size of eQVzz/h, for the isotope's tabulated quadrupole moment Q (Stone, IAEA, INDC(NDS)-0833, 2021). A site's number counts its element's sites in the structure's order.", "Our tests had no ²H, and no ¹⁴N in a molecule. Where water or a CH₃, NH₃ or NH₄ group turns, a measured coupling is an average, and can be far smaller.", "The remaining notes are on the crystal's structure and ground state.", "In a crystal of molecules, the gap in r²SCAN+rVV10 was typically 35 to 45% narrower than by G₀W₀ in our tests."], "caution": "Some of these results are doubtful; see the notes after them.", "values": {"sites": {"C1": {"Vzz_1e21_V_per_m2": 0.89, "asymmetry": 0.36}, "C2": {"Vzz_1e21_V_per_m2": 0.74, "asymmetry": 0.5}, "C3": {"Vzz_1e21_V_per_m2": 1.53, "asymmetry": 0.64}, "C4": {"Vzz_1e21_V_per_m2": 4.15, "asymmetry": 0.27}, "C5": {"Vzz_1e21_V_per_m2": 2.64, "asymmetry": 0.57}, "C6": {"Vzz_1e21_V_per_m2": 3.29, "asymmetry": 0.22}, "C7": {"Vzz_1e21_V_per_m2": 2.68, "asymmetry": 0.61}, "C8": {"Vzz_1e21_V_per_m2": 3.69, "asymmetry": 0.75}, "C9": {"Vzz_1e21_V_per_m2": 3.04, "asymmetry": 0.17}, "C10": {"Vzz_1e21_V_per_m2": 3.9, "asymmetry": 0.17}, "C11": {"Vzz_1e21_V_per_m2": 2.83, "asymmetry": 0.55}, "H1": {"Vzz_1e21_V_per_m2": 2.75, "asymmetry": 0.05, "isotope": "2H", "quadrupole_coupling_size_MHz": 0.19, "highest_NQR_line_MHz": 0.145}, "H2": {"Vzz_1e21_V_per_m2": 2.8, "asymmetry": 0.04, "isotope": "2H", "quadrupole_coupling_size_MHz": 0.194, "highest_NQR_line_MHz": 0.147}, "H3": {"Vzz_1e21_V_per_m2": 2.79, "asymmetry": 0.03, "isotope": "2H", "quadrupole_coupling_size_MHz": 0.193, "highest_NQR_line_MHz": 0.146}, "H4": {"Vzz_1e21_V_per_m2": 2.79, "asymmetry": 0.04, "isotope": "2H", "quadrupole_coupling_size_MHz": 0.193, "highest_NQR_line_MHz": 0.146}, "H5": {"Vzz_1e21_V_per_m2": 2.77, "asymmetry": 0.05, "isotope": "2H", "quadrupole_coupling_size_MHz": 0.191, "highest_NQR_line_MHz": 0.146}, "H6": {"Vzz_1e21_V_per_m2": 2.82, "asymmetry": 0.03, "isotope": "2H", "quadrupole_coupling_size_MHz": 0.195, "highest_NQR_line_MHz": 0.148}, "H7": {"Vzz_1e21_V_per_m2": 2.72, "asymmetry": 0.03, "isotope": "2H", "quadrupole_coupling_size_MHz": 0.188, "highest_NQR_line_MHz": 0.143}, "H8": {"Vzz_1e21_V_per_m2": 2.68, "asymmetry": 0.06, "isotope": "2H", "quadrupole_coupling_size_MHz": 0.185, "highest_NQR_line_MHz": 0.141}, "H9": {"Vzz_1e21_V_per_m2": 2.61, "asymmetry": 0.03, "isotope": "2H", "quadrupole_coupling_size_MHz": 0.18, "highest_NQR_line_MHz": 0.137}, "H10": {"Vzz_1e21_V_per_m2": 2.53, "asymmetry": 0.1, "isotope": "2H", "quadrupole_coupling_size_MHz": 0.175, "highest_NQR_line_MHz": 0.136}, "H11": {"Vzz_1e21_V_per_m2": 2.99, "asymmetry": 0.04, "isotope": "2H", "quadrupole_coupling_size_MHz": 0.206, "highest_NQR_line_MHz": 0.157}, "H12": {"Vzz_1e21_V_per_m2": 2.79, "asymmetry": 0.06, "isotope": "2H", "quadrupole_coupling_size_MHz": 0.193, "highest_NQR_line_MHz": 0.147}, "H13": {"Vzz_1e21_V_per_m2": 2.35, "asymmetry": 0.05, "isotope": "2H", "quadrupole_coupling_size_MHz": 0.162, "highest_NQR_line_MHz": 0.124}, "H14": {"Vzz_1e21_V_per_m2": 2.84, "asymmetry": 0.02, "isotope": "2H", "quadrupole_coupling_size_MHz": 0.196, "highest_NQR_line_MHz": 0.148}, "O1": {"Vzz_1e21_V_per_m2": -22.6, "asymmetry": 0.63, "isotope": "17O", "quadrupole_coupling_size_MHz": 14.0, "highest_NQR_line_MHz": 3.93}, "O2": {"Vzz_1e21_V_per_m2": -21.8, "asymmetry": 0.73, "isotope": "17O", "quadrupole_coupling_size_MHz": 13.5, "highest_NQR_line_MHz": 3.73}, "O3": {"Vzz_1e21_V_per_m2": -21.0, "asymmetry": 0.84, "isotope": "17O", "quadrupole_coupling_size_MHz": 13.0, "highest_NQR_line_MHz": 3.53}, "O4": {"Vzz_1e21_V_per_m2": 12.9, "asymmetry": 0.16, "isotope": "17O", "quadrupole_coupling_size_MHz": 8.01, "highest_NQR_line_MHz": 2.39}, "O5": {"Vzz_1e21_V_per_m2": -21.7, "asymmetry": 0.75, "isotope": "17O", "quadrupole_coupling_size_MHz": 13.4, "highest_NQR_line_MHz": 3.71}, "O6": {"Vzz_1e21_V_per_m2": -15.3, "asymmetry": 0.44, "isotope": "17O", "quadrupole_coupling_size_MHz": 9.49, "highest_NQR_line_MHz": 2.75}, "O7": {"Vzz_1e21_V_per_m2": -22.0, "asymmetry": 0.71, "isotope": "17O", "quadrupole_coupling_size_MHz": 13.6, "highest_NQR_line_MHz": 3.77}, "O8": {"Vzz_1e21_V_per_m2": -13.5, "asymmetry": 0.2, "isotope": "17O", "quadrupole_coupling_size_MHz": 8.35, "highest_NQR_line_MHz": 2.48}, "O9": {"Vzz_1e21_V_per_m2": -21.6, "asymmetry": 0.77, "isotope": "17O", "quadrupole_coupling_size_MHz": 13.3, "highest_NQR_line_MHz": 3.67}, "N1": {"Vzz_1e21_V_per_m2": -1.96, "asymmetry": 0.25, "Vzz_axis": "at 60° to its shortest bond (to O)", "isotope": "14N", "quadrupole_coupling_size_MHz": 0.967, "highest_NQR_line_MHz": 0.786}, "N2": {"Vzz_1e21_V_per_m2": -2.17, "asymmetry": 0.36, "Vzz_axis": "at 60° to its shortest bond (to O)", "isotope": "14N", "quadrupole_coupling_size_MHz": 1.07, "highest_NQR_line_MHz": 0.9}, "N3": {"Vzz_1e21_V_per_m2": 2.6, "asymmetry": 0.48, "Vzz_axis": "towards a neighbouring C", "isotope": "14N", "quadrupole_coupling_size_MHz": 1.29, "highest_NQR_line_MHz": 1.12}, "N4": {"Vzz_1e21_V_per_m2": -2.1, "asymmetry": 0.45, "Vzz_axis": "at 62° to its shortest bond (to O)", "isotope": "14N", "quadrupole_coupling_size_MHz": 1.04, "highest_NQR_line_MHz": 0.895}}}, "structure": {"cell": {"a": 9.526, "b": 6.018, "c": 12.793, "beta": 110.65}, "sites": [["C", "2a", 0.0666, 0, 0.3057], ["C", "2a", 0.1237, 0.2053, 0.4858], ["C", "2a", 0.1861, 0.0482, 0.419], ["C", "2a", 0.207, 0.2309, 0.9436], ["C", "2a", 0.2261, 0.3122, 0.0482], ["C", "2a", 0.2464, 0.8356, 0.4878], ["C", "2a", 0.2765, 0.0334, 0.9331], ["C", "2a", 0.3252, 0.6862, 0.4311], ["C", "2a", 0.3229, 0.2095, 0.1518], ["C", "2a", 0.3662, 0.9184, 0.0267], ["C", "2a", 0.3911, 0.0049, 0.1311], ["H", "2a", -0.0321, 0.9228, 0.3154], ["H", "2a", 0.0497, 0.115, 0.5195], ["H", "2a", 0.032, 0.1566, 0.2609], ["H", "2a", 0.0591, 0.3353, 0.4303], ["H", "2a", 0.1063, 0.8907, 0.2541], ["H", "2a", 0.135, 0.318, 0.8705], ["H", "2a", 0.211, 0.285, 0.5554], ["H", "2a", 0.1549, 0.7448, 0.5009], ["H", "2a", 0.2821, 0.127, 0.4058], ["H", "2a", 0.2779, 0.4695, 0.3097], ["H", "2a", 0.3011, -0.0275, 0.6462], ["H", "2a", 0.4147, 0.7661, 0.6432], ["H", "2a", 0.4332, 0.0125, 0.5891], ["H", "2a", 0.4183, 0.7636, 0.0176], ["O", "2a", 0.1155, 0.5522, 0.1362], ["O", "2a", 0.0953, 0.6263, 0.9661], ["O", "2a", 0.1788, 0.0494, 0.7416], ["O", "2a", 0.232, 0.5567, 0.3567], ["O", "2a", 0.3103, 0.7608, 0.8191], ["O", "2a", 0.3473, 0.2825, 0.2478], ["O", "2a", 0.4372, 0.4675, 0.689], ["O", "2a", 0.4606, 0.6975, 0.4532], ["O", "2a", 0.499, 0.1754, 0.793], ["N", "2a", 0.1407, 0.5102, 0.0507], ["N", "2a", 0.2534, 0.9417, 0.8252], ["N", "2a", 0.3556, 0.8998, 0.5987], ["N", "2a", 0.5092, 0.3763, 0.7775]], "relaxed_in": "r²SCAN+rVV10", "starting_structure": "a measured one from the Crystallography Open Database"}, "ground_state": {"method": "r²SCAN+rVV10", "program": "dft", "energy_above_hull_meV_per_atom": 432, "magnetic_order": "none"}, "notes_on_the_results": {"notes": ["By Löwdin's projections, N2's p orbital along the axis of Vzz holds 1.13 electrons, and the two across it 1.06 each on average; N3's p orbital along the axis of Vzz holds 1.26 electrons, and the two across it 1.42 each on average; N4's p orbital along the axis of Vzz holds 1.13 electrons, and the two across it 1.06 each on average. These counts move charge from anions to cations, so they compare only between sites with like neighbours, and to about 0.03 electron. In our tests an imbalance of under 0.2 electron followed the gradient poorly.", "Where the asymmetry is near 1, Vzz's sign and axis say little.", "The remaining notes are on the crystal's structure and ground state.", "The crystal's relaxation moved far from the starting structure.", "Its volume ends 8% smaller than in the measured structure from which it began. The calculation leaves out thermal and zero-point expansion."]}, "run_times": {"this_property": ["r²SCAN+rVV10 single point with electric field gradients (76 atoms, 60 k-points): 78 s on 16 vCPUs (Intel Xeon).", "r²SCAN+rVV10 single point (76 atoms, 60 k-points): 96 s on 16 vCPUs (Intel Xeon).", "Together these used 46 vCPU-minutes."]}}